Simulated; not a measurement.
{"formula": "Ba3Nb2O8", "space_group": "R-3m", "property": "a calculation that gave no result", "of": {"calculation": "band gap's change with temperature"}, "method": {"name": "the non-adiabatic theory of Allen, Heine and Cardona, with r²SCAN's electrons and harmonic phonons from displaced atoms in a supercell", "program": "VASP 6.6.1, and our DFT code for the ground state and the response to a field"}, "notes": ["The remaining notes are on the crystal's structure and ground state.", "In a wide-gap oxide of Ti, V, Nb, Ta, Mo or W, the gap in r²SCAN is typically 0 to 15% below the measured edge of absorption, by our tests."], "structure": {"cell": {"a": 6.06, "c": 21.367}, "sites": [["Ba", "3a", 0, 0, 0], ["Ba", "6c", 0, 0, 0.1993], ["Nb", "6c", 0, 0, 0.4055], ["O", "6c", 0, 0, 0.3196], ["O", "18h", 0.1663, 0.8337, 0.5655]], "relaxed_in": "r²SCAN", "starting_structure": "a measured one from the Crystallography Open Database"}, "ground_state": {"method": "r²SCAN", "program": "our DFT code", "energy_above_hull_meV_per_atom": 24, "magnetic_order": "none"}, "notes_on_the_results": {"notes": ["In VASP's runs for the vibrations, its electrons didn't reach self-consistency within our tolerance and number of steps."]}, "run_times": {"this_calculation": ["Our DFT code, r²SCAN single point (13 atoms, 50 k-points): 6 s on 4 vCPUs (AMD EPYC).", "Our DFT code, r²SCAN DFPT permittivity and Born charges with their ground state (13 atoms, 50 k-points, further k-points of its own for the field's response): 8 s on 16 vCPUs (AMD EPYC).", "The learned potential PET-OMAD, relaxation, and quasi-harmonic phonons in supercells (13-atom unit cell): 1.8 min on 4 vCPUs (AMD EPYC).", "The learned potential PET-MAD, relaxation, and quasi-harmonic phonons in supercells (13-atom unit cell): 2.2 min on 4 vCPUs (AMD EPYC)."]}}